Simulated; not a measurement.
{"material": "amorphous Si₇₅Al₂₅ oxynitride with 71% N", "family": "silicate glasses and oxynitrides", "design": {"base": "Si", "second": "Al", "second_percent": 25, "third": null, "third_percent": 0, "fourth": null, "fourth_percent": 0, "nitrogen": 71}, "nominal_atomic_percent": {"Al": 10.49, "N": 41.22, "O": 16.83, "Si": 31.46}, "method": "The learned potential PET-MAD-S 1.6 cooled 6 melts of about 99 atoms (starting temperature 3800 to 4200 K) at 84 to 92 K/ps, with its pressure corrected to DFT's, to 45% of their starting temperature, and then to 300 K in a few ps. r²SCAN+rVV10 then relaxed each glass's atoms and volume at 0 K. Springs kept the hot anions from pairing. So fast a quench leaves more disorder than a real glass has, and the composition may really crystallise or unmix. VASP then calculated the cells in r²SCAN+rVV10 at one k-point, without spin. A cell counts as relaxed if no force is over 0.15 eV/Å. A learned potential proposes how the ions follow a strain or a field, and directions in which it slides are pinned. That can leave one cell's modulus a fifth too high. The moduli are Voigt's averages, an upper bound. Neighbours are counted within 1.32 times the cation's usual distance to its three nearest anions, and their means are over the cations. The mean bond length averages each kind of bond's median. The formation energy is from the elements' crystals and molecules, whose runs had their own cutoff and k-meshes, with no correction. The electrons' responses are plain r²SCAN's. The spectrum is of independent electrons on a finer mesh, with the empty bands raised by HSE06's shift. Tauc's line is fitted where α is 30,000 to 200,000 per cm, and no gap is given where it ends well below the cells' lowest transitions. The index is at 633 nm, from ε∞ in a finite field, with that spectrum's dispersion.", "check_against_measurements": {"summary": "Against measurements on dense films and bulk glasses of oxides and oxynitrides, this method's mean error, and its root-mean-square error in a change, were: density 1% low and 5% (45 cases); Young's modulus 18% low and 21% (29 cases); index 1% high and 3% (34 cases); dielectric constant κ 3% low and 37% (76 cases); Tauc gap 13% low and 23% (31 cases, and 1 with no value). Over amorphous materials of all sorts, they were 1% high and 2% for 50 bond lengths, and 1% high and 13% for 53 coordination numbers. No formation energy or thermal conductivity was compared.", "properties": {"density": {"bar": "met", "least_change_taken_as_resolved": "12%"}, "Young's modulus": {"bar": "missed, with an error in a change of 21% (23% among films), against a bar of 11% and 64% for predicting no change", "least_change_taken_as_resolved": "26%"}, "refractive index": {"bar": "missed, with an error in a change of 4.1% among films, against a bar of 3.5% and 19% for predicting no change", "least_change_taken_as_resolved": "7%"}, "dielectric constant κ": {"bar": "missed, with an error in a change of 37% (45% among films), against a bar of 15% and 90% for predicting no change", "least_change_taken_as_resolved": "45%"}, "Tauc gap": {"bar": "missed, with an error in a change of 23%, against a bar of 9% and 39% for predicting no change", "least_change_taken_as_resolved": "26%"}, "mean bond length": {"bar": "missed, with an error in a change of 2.7% among films, against a bar of 2% and 22% for predicting no change", "least_change_taken_as_resolved": "4%"}, "mean coordination number": {"bar": "missed, with an error in a change of 13% (15% among films), against a bar of 10% and 69% for predicting no change", "least_change_taken_as_resolved": "17%"}}}, "density_g_per_cm3": {"mean": 2.933, "standard_error": 0.018, "cells": 6}, "youngs_modulus_gpa": {"mean": 200.836, "standard_error": 9.948, "cells": 6}, "refractive_index": {"mean": 1.898, "standard_error": 0.005, "cells": 4}, "static_dielectric_constant": {"mean": 8.152, "standard_error": 0.325, "cells": 4}, "tauc_gap_ev": {"mean": 4.946, "standard_error": 0.104, "cells": 4}, "mean_coordination": {"mean": 4.052, "standard_error": 0.023, "cells": 6}, "mean_bond_length_angstrom": {"mean": 1.756, "standard_error": 0.003, "cells": 6}, "formation_energy_ev_per_atom": {"mean": -1.618, "standard_error": 0.008, "cells": 6}, "reuss_lower_bound_on_youngs_modulus_gpa": 187.291, "neighbours": {"Al": {"N": {"number": 3.129, "median_distance_angstrom": 1.89}, "O": {"number": 1.032, "median_distance_angstrom": 1.854}}, "N": {"Al": {"number": 0.789, "median_distance_angstrom": 1.89}, "Si": {"number": 2.37, "median_distance_angstrom": 1.731}}, "O": {"Al": {"number": 0.64, "median_distance_angstrom": 1.854}, "Si": {"number": 1.72, "median_distance_angstrom": 1.651}}, "Si": {"N": {"number": 3.101, "median_distance_angstrom": 1.731}, "O": {"number": 0.915, "median_distance_angstrom": 1.651}}}, "spectrum": {"note": "Near and below the gap it includes the defect states that so fast a quench leaves.", "photon_energy_ev": [3.9, 4.4, 4.9, 5.4, 5.9, 6.4, 6.9, 7.4, 7.9], "epsilon_2": [0.003, 0.007, 0.052, 0.175, 0.38, 0.712, 1.225, 1.742, 2.273]}, "notes_on_the_results": {"remarks": ["HSE06's highest filled and lowest empty levels at Γ, which may be a defect's, lie 4.28, 4.37, 3.91, 4.43 eV apart in the cells. It puts the six levels on each side of the gap 0.91 eV further apart, on average, than r²SCAN does.", "Tauc's line is fitted to the cells' mean r²SCAN spectrum of independent electrons, raised by that much, where α is 30,000 to 200,000 cm⁻¹. α first reaches 10,000 cm⁻¹ at 5.10 eV and 100,000 cm⁻¹ at 6.40 eV.", "The cells' own indices are 1.894, 1.890, 1.912, 1.897, and those cells' mean density is 2.934 g/cm³."]}, "run_times": ["melt and quench on the learned potential PET-MAD-S 1.6 (with VASP's single points, to correct its pressure), 6 runs (98 to 100 atoms): 3,131 to 7,920 s each on 4 vCPUs (AMD EPYC, Intel Xeon).", "r²SCAN+rVV10 relaxation in VASP, 6 runs (98 to 100 atoms): 216 to 509 s each on 16 vCPUs (AMD EPYC, Intel Xeon).", "r²SCAN response to a field in VASP, 4 runs (98 to 100 atoms): 552 to 661 s each on 16 vCPUs (AMD EPYC, Intel Xeon).", "r²SCAN+rVV10 force constants in VASP, 4 runs (98 to 100 atoms): 385 to 934 s each on 16 vCPUs (AMD EPYC, Intel Xeon).", "r²SCAN+rVV10 elastic constants in VASP, 6 runs (98 to 100 atoms): 554 to 1,428 s each on 16 vCPUs (AMD EPYC, Intel Xeon).", "HSE06 levels in VASP, 4 runs (98 to 100 atoms): 115 to 130 s each on 16 vCPUs (AMD EPYC, Intel Xeon).", "r²SCAN optical spectrum in VASP, 4 runs (98 to 100 atoms): 428 to 830 s each on 16 vCPUs (AMD EPYC, Intel Xeon)."]}